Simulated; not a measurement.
{"formula": "In2GeSe4", "space_group": "C2/m", "property": "orbital make-up of the electronic states", "method": {"name": "r²SCAN+rVV10, with Löwdin's projections of the states", "program": "our DFT code", "known_error": "In our tests on 61 crystals, our DFT code and VASP agreed within 0.05 eV on a centre and 1 point on a share nine times in ten, but another choice of orbitals often changes a share by 10 to 60% of itself, and typically moves a centre by 0.1 eV, or by 0.3 for an early metal's d and 0.7 for a metal's p."}, "notes": ["Our DFT code projects the states on free atoms' orbitals, made orthogonal by Löwdin's method, and our own script averages over energy, so counts and shares are approximate.", "A shell's centre is the mean energy of the middle 80% of its filled states, over all its element's atoms, and its marks are the means around their 10% and 90% points. Its count includes its share of the bonds, so a formally empty shell has one too.", "Energies are from the valence-band top, and states are counted down to −17 eV. A shell may have gaps between its marks, so its centre is a mean and needn't be a level. Weight in a distant band can pull a mark far out, and the centre too.", "The shares of the highest filled and the lowest empty state are means over any states that are degenerate with them. Those within 0.3 eV can differ, since a flatter band nearby can outweigh that state.", "The rest of the states lies in shells that aren't named, such as most elements' outer s, or in no orbital, as between the atoms.", "These states are calculated without spin–orbit coupling, which would split In 5p and Se 4p."], "caution": "The crystal's structure or ground state is in some doubt; see the notes after the results.", "structure": {"cell": {"a": 14.169, "b": 3.993, "c": 6.787, "beta": 114.85}, "sites": [["In", "4i", 0.27, 0, 0.2872], ["Ge", "2a", 0, 0, 0], ["Se", "4i", 0.1206, 0, 0.4467], ["Se", "4i", 0.3637, 0, 0.0131]], "relaxed_in": "r²SCAN+rVV10", "starting_structure": "a calculated one from the Alexandria database"}, "values": {"filled_shells": {"In 5s": {"electrons_per_atom": 1.0, "centre_eV": -6.23, "lower_mark_eV": -12.0, "upper_mark_eV": -3.5}, "In 5p": {"electrons_per_atom": 1.6, "centre_eV": null, "lower_mark_eV": null, "upper_mark_eV": -2.0}, "Ge 4s": {"electrons_per_atom": 1.9, "centre_eV": -6.93, "lower_mark_eV": -10.4, "upper_mark_eV": -0.8}, "Ge 4p": {"electrons_per_atom": 1.9, "centre_eV": null, "lower_mark_eV": null, "upper_mark_eV": -2.0}, "Se 4p": {"electrons_per_atom": 4.5, "centre_eV": -2.88, "lower_mark_eV": -6.0, "upper_mark_eV": -1.1}}, "shares_within_0.3_eV_of_the_valence_band_top_percent": {"Se 4p": 73, "Ge 4s": 19, "Ge 4p": 2, "In 5p": 2, "In 5s": 2, "the rest": 3}, "shares_within_0.3_eV_of_the_conduction_band_bottom_percent": {"In 5s": 38, "Se 4p": 30, "Ge 4p": 20, "In 5p": 4, "the rest": 8}, "shares_of_the_highest_filled_state_percent": {"Se 4p": 77, "Ge 4s": 19, "In 5s": 1, "the rest": 2}, "shares_of_the_lowest_empty_state_percent": {"In 5s": 41, "Ge 4p": 25, "Se 4p": 20, "In 5p": 5, "the rest": 8}}, "ground_state": {"method": "r²SCAN+rVV10", "program": "our DFT code", "energy_above_hull_meV_per_atom": 64, "magnetic_order": "none"}, "notes_on_the_results": {"notes": ["Part of In 5p lies far down, among the s bands, which pull its lower mark down to −13.6 eV, and can pull its centre too, which comes out at −6.23 eV, so neither is given as a value.", "Part of Ge 4p lies far down, among the s bands, which pull its lower mark down to −12.3 eV, and can pull its centre too, which comes out at −4.59 eV, so neither is given as a value.", "The remaining notes are on the crystal's structure and ground state.", "In r²SCAN+rVV10, a gap as narrow as this crystal's is often half the real one, or less."]}, "run_times": {"this_property": ["Our DFT code, r²SCAN+rVV10 single point with density of states (7 atoms, 320 k-points, 2,025-point k-mesh for the density of states): 24 s on 16 vCPUs (AMD EPYC)."]}}